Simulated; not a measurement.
{"formula": "Be2GeSiP4", "space_group": "I-4", "property": "vacancy", "of": {"defect": "P vacancy", "charge": 0}, "method": {"name": "r²SCAN supercell, relaxed in a fixed cell", "program": "dft", "known_error": "In 25 pure metals the vacancy's energy was 0.3 eV from the measured one on average and up to 1.1 eV off, and five vacancies other than O's in compounds with a gap were 0.2 to 1.1 eV too low; no alloy or metallic compound was checked, and of magnetic compounds only two oxides, whose O vacancies were 0.3 and 0.9 eV too high."}, "notes": ["It is in a supercell of 64 atoms that repeats every 10.3 Å.", "In the compound the chemical potential of P is at most its element's, and wherever it is lower, the vacancy costs less by as much.", "Only the neutral defect was calculated, though in a crystal with a gap a charged one may cost less."], "structure": {"cell": {"a": 5.152, "c": 10.293}, "sites": [["Be", "2a", 0, 0, 0], ["Be", "2c", 0, 0.5, 0.25], ["Ge", "2b", 0, 0, 0.5], ["Si", "2d", 0, 0.5, 0.75], ["P", "8g", 0.2306, 0.2437, 0.1274]], "relaxed_in": "r²SCAN", "starting_structure": "a calculated one from the Open Quantum Materials Database"}, "values": {"formation_energy_with_its_atom_put_in_its_element_eV": 3.18, "the_same_with_no_atom_moved_eV": 3.7, "element_as": "black P (space group Cmce; measured enthalpies usually start from red P or else from white P, which lies higher)", "change_of_net_moment_muB": 1.0}, "ground_state": {"method": "r²SCAN", "program": "dft", "energy_above_hull_meV_per_atom": 0, "magnetic_order": "none"}, "notes_on_the_results": {"notes": ["Relaxing moves the nearest atoms: 2 Be by 0.31 Å outwards; 1 Si by 0.12 Å inwards; 1 Ge by 0.36 Å inwards.", "The crystal's gap in r²SCAN is 1.09 eV, and the vacancy leaves 1.0 electrons in it, about 0.6 eV above the valence band.", "A learned potential (PET-OMat) gave DFT its first guess, and found no other low minimum by pushing the atoms around this vacancy. From the undistorted crystal, DFT reached the same energy.", "The remaining notes are on the crystal's structure and ground state.", "At its size, the gap in r²SCAN is typically 20 to 40% too narrow, by our tests, and can be under half the real one."]}, "run_times": {"this_property": ["The learned potential PET-OMat, relaxations of a supercell with a vacancy (63 atoms, 1 defect position): 25 s on 16 vCPUs (Intel Xeon).", "r²SCAN relaxation in a fixed cell, 5 runs (9 k-points): from 24 s (64 atoms, 4 steps) to 55 s (63 atoms, spin-polarised, 4 steps) on 16 vCPUs (AMD EPYC), summing to 3.2 min.", "r²SCAN single point, 6 runs (63 atoms, spin-polarised): from 32 s (9 k-points) to 48 s (16 k-points) on 16 vCPUs (AMD EPYC), summing to 3.8 min.", "r²SCAN single point, 2 runs (8 atoms): 7 s (72 k-points) and 8 s (128 k-points) on 4 vCPUs (AMD EPYC).", "Together these used 2.0 vCPU-hours.", "Its runs, timed or not, include those on the perfect crystal, but not any shared ones behind its element's energy."]}}